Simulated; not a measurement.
{"property": "formation energy and charge levels of a defect in a 2D semiconductor or insulator", "host": "monolayer MoSSe (Janus 2H)", "formula": "MoSSe", "defect": "an adatom of Sb on the Se face", "symbol": "Sb_ad", "series": ["Adatoms on the Se face, in monolayer MoSSe, with what is put in changing", "Monolayers with Sb as an adatom, with the host changing"], "method": "Plane-wave PAW DFT in our DFT code, on a free-standing monolayer that repeats only in its plane, with no symmetry and no vibrations. r²SCAN+rVV10 made 108 rough relaxations in a cell of 48 sites at one k-point, from different sites, remade bonds, random moves and net spins, and from the lowest neutral shapes among 120 relaxations in a learned potential. The search had no starts from the learned potential PET-MAD. In 3,051 other cases its starts gave a neutral form over 0.1 eV (4% of a typical gap) below the other first starts' in 1.0%, and such a form of another defect in 2.4%. That test covered only neutral states. r²SCAN+rVV10 relaxed the lowest few at each charge in the main cell of 108 sites at Γ, and HSE06, which has no dispersion here, relaxed the lowest few of those, and each charge's shape at the next. r²SCAN+rVV10 also tried HSE06's lowest. rev-vdW-DF2 relaxed only r²SCAN+rVV10's lowest, or failing that HSE06's. Each of these three functionals has its own lattice, which is held. Forces were brought under 0.025 eV/Å. The charges from −2 to +2 were tried. The screened hybrid is a single point on HSE06's structure. It is r²SCAN with a share of exact exchange that follows the sheet's calculated screening, from 6% at short range to 100% at long range. Spin–orbit coupling is only in the values that name it, which are single points with any moment along the normal. Each listed charge's lowest state in the main cell was tested by our DFT code's search for lower electronic states. A charged cell is corrected to a lone defect by our own form of the dielectric-slab correction (after Komsa and others, Phys. Rev. X 4, 031044), with r²SCAN+rVV10's static polarisabilities and the far atoms' potentials.", "lab_check_and_known_error": "This kind missed its lab check for levels, sites and ionisation energies, and passed it for the type of doping. The levels were measured by tunnelling in Mo and W dichalcogenides on substrates, while these sheets are free, and are themselves uncertain by 0.1 to 0.35 eV. With spin–orbit shifts added, HSE06's one-electron levels missed 21 measured depths by 0.30 eV on average (14% of the gap, against a mark of 10%), mostly by being shallower, and ordered 87% of clearly different pairs rightly. Its charge transition levels missed 12 by 0.29 eV (15%), the screened hybrid's by 0.27 (14%), and both ordered only 55% rightly. HSE06 had the measured type of doping in 24 of 26 cases, and the site, shape or spin in 10 of 14, some of them measured on thicker crystals, and two hosts' ionisation energies missed by 3% on average. Before doubtful measurements were set aside those were 25 of 29, 10 of 15 and, for three hosts, 6%. No formation energy was checked against a measurement. In r²SCAN+rVV10, and mostly in Mo and W dichalcogenides, a cell about twice as large moved formation energies and levels by 0.02 eV on average (under 1% of the mean energy or gap), though a shallow carrier's can move by 0.2. In that functional VASP repeated 49 formation energies to 0.02 eV on average (0.7% of their mean size), and 99 levels to under 0.01 eV (0.3% of the gap). In 59 cases from across this kind, a search with three times the starts found an HSE06 state that was over 0.1 eV lower (4% of a typical gap) at 10 of 195 charges, by up to 0.85 eV, though at none in a Mo or W dichalcogenide.", "definitions": "A defect counts as named while its guests stay near their sites and no other atom leaves its own by most of a bond. Other defects of the same atoms, such as swaps, weren't searched in full. Charge transition levels are thermodynamic, between the lowest shapes and spins found at each charge, and include the weakly screened energy of charging a sheet in vacuum. Of the band gaps, only the screened hybrid's and G₀W₀'s have that energy too, so a level just beyond another method's edge (a negative depth) can be inside a free sheet's gap. The screened hybrid's depths can be a few tenths of an eV too large, as its gap is mostly wider than G₀W₀'s and lacks spin–orbit coupling. A substrate or a dielectric would narrow the gap, and make donors and acceptors shallower. A carrier spreads over the cell if its mean weight on the outer half of the atoms is over 60% of that on all. A charge that is only such a carrier isn't counted, and a method that doesn't hold a charge has no value for its levels. A defect that is positive at mid-gap acts as a donor, and one that is negative as an acceptor, while a neutral one may still be a deep trap. There two charges are given where a level lies within 0.1 eV, and a neutral defect's spread carrier counts as given up. The screening length is 2π times the in-plane polarisability. One-electron levels are Kohn–Sham eigenvalues above that method's valence band, aligned by the far atoms with no charge correction. They're among the ten bands on either side of the last filled one, less those that spread over the cell. Without spin or spin–orbit coupling each holds two electrons. HSE06's solid reservoirs have r²SCAN+rVV10's cells, which are scaled to its own minimum unless they hold layers, chains or molecules. In a limit that is rich in one of the host's elements, the monolayer sets the other's, and no further compound is considered. A method in which the monolayer is unstable against its elements has no such limits. Heights count from the bent sheet, and nearest atoms are in Å from the defect's middle, with z along the normal. Moments are Hirshfeld's. A small v is a vacancy.", "notes": ["Sb_ad(0) is counted, in r²SCAN+rVV10 and the runs that start from it, with another shape. There: One Sb lies 3.06 Å beyond the sheet's outer plane of atoms, in a hollow, with 3 Se at 3.59 Å. No covalent bond's length joins the Sb to the sheet.", "At the charge +2, HSE06 didn't hold a further hole at the defect.", "At the charge -2, r²SCAN+rVV10 didn't hold a further electron at the defect."], "host_values": {"vacuum": "Energies count from the mean of the two faces' vacuum levels. In HSE06 that of the S face, at positive z, lies 0.78 eV above the Se face's.", "lattice_constants_Å": {"HSE06": [3.215], "r²SCAN+rVV10": [3.237], "rev-vdW-DF2": [3.236]}, "bonds_in_HSE06_Å": {"Mo–S": [2.4], "Mo–Se": [2.5]}, "band_gap_eV": {"HSE06": 2.1, "screened hybrid": 2.59, "r²SCAN+rVV10": 1.67, "rev-vdW-DF2": 1.61, "r²SCAN+rVV10 with spin–orbit coupling": 1.6, "G₀W₀ from r²SCAN, on HSE06's structure": 2.33}, "valence_band_from_the_vacuum_eV": {"HSE06": -6.07, "screened hybrid": -6.33, "r²SCAN+rVV10": -5.88, "rev-vdW-DF2": -5.86, "r²SCAN+rVV10 with spin–orbit coupling": -5.82}, "static_screening_length_in_r²SCAN+rVV10_Å": 46.3, "formation_energy_eV_per_formula_unit": {"HSE06": -2.58, "r²SCAN+rVV10": -2.38, "rev-vdW-DF2": -2.23}}, "formation_energy_when_neutral_eV": {"caution": "Some of these results are doubtful; see the notes after them.", "from solid Sb (R-3m)": {"HSE06": 2.45, "r²SCAN+rVV10": 2.52, "rev-vdW-DF2": 2.59}, "notes_on_the_results": {"caution": ["At the charge 0, r²SCAN+rVV10 has another shape or spin than HSE06, and rev-vdW-DF2 starts from that."]}}, "energy_released_as_the_free_neutral_atom_joins_the_sheet_eV": {"HSE06": 0.04, "r²SCAN+rVV10": 0.27, "rev-vdW-DF2": 0.33}, "charge_with_the_Fermi_level_at_mid_gap": {"HSE06": "0", "screened hybrid": "0", "r²SCAN+rVV10": "0", "rev-vdW-DF2": "0"}, "charges_stable_within_the_gap": {"HSE06": [1, 0], "screened hybrid": [1, 0, -1]}, "charge_transition_levels": [{"transition": "(+1/0)", "caution": "Some of these results are doubtful; see the notes after them.", "from_the_vacuum_eV": {"HSE06": -5.69, "screened hybrid": -5.68, "r²SCAN+rVV10": -5.62, "rev-vdW-DF2": -5.63, "r²SCAN+rVV10 with spin–orbit coupling": -5.65}, "above_the_valence_band_eV": {"HSE06": 0.37, "screened hybrid": 0.65, "r²SCAN+rVV10": 0.26, "rev-vdW-DF2": 0.23, "r²SCAN+rVV10 with spin–orbit coupling": 0.16}, "below_the_conduction_band_eV": {"HSE06": 1.73, "screened hybrid": 1.94, "r²SCAN+rVV10": 1.41, "rev-vdW-DF2": 1.38, "r²SCAN+rVV10 with spin–orbit coupling": 1.44}, "notes_on_the_results": {"caution": ["At the charge 0, r²SCAN+rVV10 has another shape or spin than HSE06, and rev-vdW-DF2 starts from that."]}}, {"transition": "(0/-1)", "caution": "Some of these results are doubtful; see the notes after them.", "from_the_vacuum_eV": {"HSE06": -3.91, "screened hybrid": -4.01, "r²SCAN+rVV10": -4.17, "rev-vdW-DF2": -4.52, "r²SCAN+rVV10 with spin–orbit coupling": -4.17}, "above_the_valence_band_eV": {"HSE06": 2.15, "screened hybrid": 2.33, "r²SCAN+rVV10": 1.71, "rev-vdW-DF2": 1.34, "r²SCAN+rVV10 with spin–orbit coupling": 1.64}, "below_the_conduction_band_eV": {"HSE06": -0.05, "screened hybrid": 0.27, "r²SCAN+rVV10": -0.04, "rev-vdW-DF2": 0.27, "r²SCAN+rVV10 with spin–orbit coupling": -0.04}, "notes_on_the_results": {"caution": ["At the charge 0, r²SCAN+rVV10 has another shape or spin than HSE06, and rev-vdW-DF2 starts from that."]}}], "agreement_of_the_methods": "HSE06, r²SCAN+rVV10 and rev-vdW-DF2 agree on the sign of the formation energy from the elements, and span 0.14 eV, or 5% of the largest. HSE06, screened hybrid, r²SCAN+rVV10 and rev-vdW-DF2 agree on its charge at mid-gap. From the vacuum, the 4 functionals' (+1/0) levels span 0.07 eV, or 3% of HSE06's gap. From the vacuum, the 4 functionals' (0/-1) levels span 0.61 eV, or 29% of HSE06's gap.", "states": [{"charge": 1, "method": "HSE06", "net_spin_μB": 2, "structure": "One Sb lies 2.52 Å beyond the sheet's outer plane of atoms, in line with a site of Se along the normal, with 1 Se at 2.59 Å.", "largest_moments_μB": ["Sb 1.73"], "Bader_charges_e": ["Sb +0.55"], "one_electron_levels_in_the_gap_eV": {"HSE06": ["1.54: up, empty, 39% on Sb, 30% on Mo, 25% on Se, 7% on S", "1.04 (×2): down, empty, 69% on Sb, 14% on Mo, 14% on Se", "1.87: down, empty, 37% on Mo, 30% on Sb, 25% on Se, 8% on S"], "r²SCAN+rVV10 with spin–orbit coupling": ["0.43: empty", "0.79: empty", "1.13: empty", "1.41: empty"]}, "charge_correction_eV": 0.89, "nearest_atoms": ["Sb 0.00 0.00 -4.13", "Se 0.00 -0.01 -1.53", "Se 1.62 2.80 -1.61", "Se -1.62 2.80 -1.61", "Se 3.24 -0.01 -1.61", "Se -3.24 -0.01 -1.61", "Se 1.62 -2.81 -1.61", "Se -1.62 -2.81 -1.61"]}, {"charge": 0, "method": "HSE06", "net_spin_μB": 3, "structure": "One Sb lies 3.54 Å beyond the sheet's outer plane of atoms, in a hollow, with 3 Se at 4.00 Å. No covalent bond's length joins the Sb to the sheet.", "largest_moments_μB": ["Sb 2.82"], "Bader_charges_e": ["Sb +0.03"], "one_electron_levels_in_the_gap_eV": {"HSE06": [], "r²SCAN+rVV10 with spin–orbit coupling": ["0.10: filled"]}, "nearest_atoms": ["Sb 0.00 0.00 -5.15", "Se 1.61 0.93 -1.60", "Se 0.00 -1.86 -1.60", "Se -1.61 0.93 -1.60", "Se 0.00 3.71 -1.60", "Se 3.22 -1.86 -1.60", "Se -3.22 -1.86 -1.60"], "next_states_found": [{"higher_by_eV": {"HSE06": 0.21}, "net_spin_μB": 1, "structure": "One Sb lies 2.50 Å beyond the sheet's outer plane of atoms, in line with a site of Se along the normal, with 1 Se at 2.54 Å."}]}, {"charge": -1, "method": "HSE06", "net_spin_μB": 0, "structure": "One Sb lies 2.44 Å beyond the sheet's outer plane of atoms, in line with a site of Se along the normal, with 1 Se at 2.45 Å.", "Bader_charges_e": ["Sb -0.11"], "one_electron_levels_in_the_gap_eV": {"HSE06": ["1.27 (×2): filled, 60% on Sb, 20% on Mo, 16% on Se"], "r²SCAN+rVV10 with spin–orbit coupling": ["0.92 (×2): filled", "1.17 (×2): filled"]}, "charge_correction_eV": 0.86, "nearest_atoms": ["Sb 0.00 0.00 -4.02", "Se 0.00 0.00 -1.58", "Se -1.59 -2.77 -1.60", "Se -3.19 0.01 -1.60", "Se 1.60 -2.77 -1.60", "Se -1.60 2.77 -1.60", "Se 3.20 0.01 -1.60", "Se 1.61 2.77 -1.60"], "next_states_found": [{"higher_by_eV": {"HSE06": 0.18}, "net_spin_μB": 2, "structure": "One Sb lies 2.74 Å beyond the sheet's outer plane of atoms, in a hollow, with 3 Se at 3.27 Å."}]}], "lowest_neutral_shapes_of_the_search": [{"method": "r²SCAN+rVV10, roughly, in the small cell", "above_the_lowest_eV": 0.0, "net_spin_μB": 3, "structure": "One Sb lies 3.07 Å beyond the sheet's outer plane of atoms, in a hollow, with 3 Se at 3.58 (×2) and 3.60 Å. No covalent bond's length joins the Sb to the sheet."}, {"method": "r²SCAN+rVV10, roughly, in the small cell", "above_the_lowest_eV": 0.09, "net_spin_μB": 1, "structure": "One Sb lies 2.49 Å beyond the sheet's outer plane of atoms, in line with a site of Se along the normal, with 1 Se at 2.53 Å."}, {"method": "r²SCAN+rVV10, roughly, in the small cell", "above_the_lowest_eV": 0.39, "net_spin_μB": 1, "structure": "One Sb lies 2.67 Å beyond the sheet's outer plane of atoms, in a hollow, with 3 Se at 3.22, 3.24 and 3.29 Å."}], "run_times": ["r²SCAN+rVV10 single point in our DFT code (48 atoms): 18 s on 4 vCPUs (AMD EPYC).", "r²SCAN+rVV10 rough relaxations of the search, up to eight in turn, in our DFT code, 20 runs (49 atoms): 55 to 10,575 s each on 4 vCPUs (AMD EPYC 9755).", "relaxations with a learned potential, and not DFT (49 atoms): 6 s on one shared H100.", "r²SCAN+rVV10 single point in our DFT code, 5 runs (108 to 109 atoms): 32 to 129 s each on 16 vCPUs (AMD EPYC, AMD EPYC 9755, Intel Xeon 6975P-C).", "r²SCAN+rVV10 relaxation in our DFT code, 12 runs (109 atoms): 108 to 530 s each on 16 vCPUs (AMD EPYC 9755, Intel Xeon 6975P-C).", "HSE06 single point in our DFT code (108 atoms): 18 s on one H200.", "HSE06 relaxation in our DFT code, 9 runs (109 atoms): 13 to 61 s each on one H100.", "HSE06 search for a lower electronic state in our DFT code, 3 runs (109 atoms): 30 to 50 s each on one H100.", "r²SCAN+rVV10 search for a lower electronic state in our DFT code, 4 runs (109 atoms): 247 to 768 s each on 16 vCPUs (AMD EPYC 9755, Intel Xeon 6975P-C).", "screened hybrid single point in our DFT code (108 atoms): 24 s on one H200.", "screened hybrid single point with a search for a lower electronic state in our DFT code, 3 runs (109 atoms): 43 to 78 s each on one H100.", "rev-vdW-DF2 single point in our DFT code (108 atoms): 30 s on 16 vCPUs (AMD EPYC).", "rev-vdW-DF2 relaxation with a search for a lower electronic state in our DFT code, 3 runs (109 atoms): 111 to 267 s each on 16 vCPUs (AMD EPYC 9755, Intel Xeon 6975P-C).", "r²SCAN+rVV10 spin–orbit single point in our DFT code (108 atoms): 14 s on one H200.", "r²SCAN+rVV10 spin–orbit single point with a search for a lower electronic state in our DFT code, 3 runs (109 atoms): 22 to 48 s each on one H100."]}